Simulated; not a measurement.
{"formula": "TiFe2B4", "space_group": "Immm", "property": "magnetic ground state among collinear orders", "method": {"name": "r²SCAN", "program": "dft", "known_error": "On metals of V to Ni other than oxides and halides in our tests, it told rightly whether a magnet has a net moment or is an antiferromagnet in 82 of 96, made strong magnets' net moments 14% too large on average, and gave moments to 13 of 22 that have no magnetic order. Its competing phases and elements may have used any of our builds. Put on one zero, their energies agreed within 0.13 meV per atom in nine of ten, but about one magnetic run in fifty ended in another state."}, "notes": ["The moments are spins alone, and a site's is that within a sphere whose radius is about 0.4 of its atom's shortest bond.", "A label such as B2 counts that element's sites, in the structure's order.", "Moments that are too large can reverse the polarisation's sign, as they do in iron.", "r²SCAN puts the magnetic metals Cr, Fe and Co too low in energy beside many of their compounds, so one that has been made can seem unstable, most of all where that element is among its competing phases.", "In our tests r²SCAN made most magnetic metals' net moments too large, a few by over half. A weak moment can be several times too large, and even a large one may not be real."], "caution": "Some of these results are doubtful; see the notes after them.", "values": {"magnetic_order": "ferromagnetic", "kind_of_order_is_decided_in_this_method": false, "net_moment_μB_per_formula_unit": 4.46, "magnetisation_T": 0.89, "site_moments_μB": {"Ti": 0.04, "Fe": 2.27, "B2": -0.04}, "spin_polarisation_at_fermi_level_percent": -10, "list_of_orders": [{"order": "parallel spins", "energy_meV_per_magnetic_atom": 0}, {"order": "spins opposed in 1/4 of the Fe–Fe pairs at 2.65 Å, none at 2.98 Å and half at 4.81 Å", "energy_meV_per_magnetic_atom": 28}, {"order": "spins opposed in none of the Fe–Fe pairs at 2.65 Å, none at 2.98 Å and all at 4.81 Å", "energy_meV_per_magnetic_atom": 60}, {"order": "spins opposed in half of the Fe–Fe pairs at 2.65 Å, all at 2.98 Å and none at 4.81 Å", "energy_meV_per_magnetic_atom": 86}, {"order": "spins opposed in all of the Fe–Fe pairs at 2.65 Å, none at 2.98 Å and none at 4.81 Å", "energy_meV_per_magnetic_atom": 124}]}, "structure": {"cell": {"a": 2.98, "b": 3.082, "c": 12.741}, "sites": [["Ti", "2a", 0, 0, 0], ["Fe", "4j", 0.5, 0, 0.1888], ["B", "4i", 0, 0, 0.431], ["B", "4j", 0.5, 0, 0.3585]], "relaxed_in": "r²SCAN", "starting_structure": "a calculated one from the Alexandria database"}, "ground_state": {"method": "r²SCAN", "program": "dft", "energy_above_hull_meV_per_atom": 55}, "notes_on_the_results": {"notes": ["By their coarse meshes of k-points, the list's energies can be several meV off.", "The polarisation is averaged over about 0.1 eV, and is negative since it favours the minority spin.", "The magnetic order is undecided, since the lowest states are too close to rank with confidence. One of them has opposed spins and no net moment, and the values are for another.", "This is the lowest state found from 17 collinear starts. The list's distances and energies, per Fe, are from rougher runs with fewer k-points, on the structure relaxed from parallel spins. With the two compared states relaxed and with the full k-points, the best other state lies 3.6 meV per Fe higher. The best other state turns over less often than the simplest orders do, as with two layers up and two down, or unevenly, as with one spin in four. Against parallel spins, the lowest of the simplest lies at +52 meV per Fe with the full k-points. The list leaves out further states, from +86 up."]}}